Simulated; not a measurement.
{"formula": "Y2Ru5ZnB2", "space_group": "P4/mbm", "property": "plasma frequency and Fermi velocity", "method": {"name": "r²SCAN", "program": "The DFT code and BoltzTraP2 26.3.1", "known_error": "In our tests on 28 metals, its plasma frequencies missed the measured ones by 13% in the median and were mostly too high, most of all in the magnets Fe and FeSn, at 1.7 and 2.6 times the measured."}, "notes": ["BoltzTraP2 interpolated the bands from 1316 irreducible k-points. The sums over the Fermi surface are at 300 K, without spin–orbit coupling. The plasma frequency is Drude's, unscreened. All electrons are taken to have one mean free path λ, which isn't calculated. Correlations that make electrons heavier are left out."], "structure": {"cell": {"a": 9.498, "c": 3.106}, "sites": [["Y", "4g", 0.1752, 0.6752, 0], ["Ru", "2c", 0, 0.5, 0.5], ["Ru", "8j", 0.0703, 0.218, 0.5], ["Zn", "2a", 0, 0, 0], ["B", "4g", 0.3757, 0.8757, 0]], "relaxed_in": "r²SCAN", "starting_structure": "a calculated one from the Alexandria database"}, "values": {"plasma_frequency_eV": 3.67, "rms_fermi_velocity_1e5_m_per_s": 2.93, "resistivity_times_mean_free_path_1e-16_ohm_m2": 12.6, "lowest_plasma_frequency_eV": 2.51, "highest_plasma_frequency_eV": 5.27, "resistivity_times_mean_free_path_along_best_axis_1e-16_ohm_m2": 6.91, "resistivity_times_mean_free_path_along_worst_axis_1e-16_ohm_m2": 21.5}, "ground_state": {"method": "r²SCAN", "program": "dft", "energy_above_hull_meV_per_atom": 53, "magnetic_order": "none"}, "notes_on_the_results": {"notes": ["The plasma frequency is 2.51 eV in the ab plane and 5.27 along c, with a root mean square of 3.67. On their own k-mesh, these sums have 0.84 states per eV and atom at the Fermi level.", "The resistivity times λ is 21.5 × 10⁻¹⁶ Ω m² in the ab plane and 6.91 along c, with a harmonic mean of 12.6."]}, "run_times": {"this_property": ["r²SCAN single point with band energies, 10 runs (20 atoms, 162 k-points): from 16 s (bands at 90 k-points) to 53 s (bands at 320 k-points) on 16 vCPUs, summing to 5.6 min.", "BoltzTraP2, band interpolation and Boltzmann transport, 5 runs (20 atoms, 16 bands): from 3 s (42 irreducible k-points) to 15 s (1,316 irreducible k-points) on 4 vCPUs (AMD EPYC), summing to 30 s.", "Together these used 92 vCPU-minutes."]}}